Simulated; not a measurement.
{"formula": "Na4Y3CrS8", "space_group": "R-3m", "property": "band gap", "method": {"name": "HSE06, without phonons or spin–orbit coupling", "program": "dft", "known_error": "In our tests on 44 magnetic insulators of 3d metals, HSE06 missed the measured gap, mostly an edge of absorption, by 0.7 eV on average, and was usually too wide."}, "notes": ["HSE06 can open a false gap in a magnetic chalcogenide, pnictide or intermetallic compound of V, Cr, Fe, Co or Ni that is really a metal, or make a real gap far too wide: in one of our tests three times the measured one.", "The remaining notes are on the crystal's structure and ground state.", "r²SCAN can choose the wrong magnetic order, or give one to a crystal that really has none."], "values": {"band_gap_eV": 2.28, "gap_type": null, "least_direct_gap_eV": null}, "structure": {"cell": {"a": 7.757, "c": 19.83}, "sites": [["Na", "3a", 0, 0, 0], ["Na", "9e", 0.5, 0, 0], ["Y", "9d", 0.5, 0, 0.5], ["Cr", "3b", 0, 0, 0.5], ["S", "6c", 0, 0, 0.2438], ["S", "18h", 0.1553, 0.8447, 0.573]], "relaxed_in": "r²SCAN", "starting_structure": "a calculated one from the Alexandria database"}, "ground_state": {"method": "r²SCAN", "program": "dft", "energy_above_hull_meV_per_atom": 49, "band_gap_eV": 1.65, "magnetic_order": "antiferromagnetic"}, "notes_on_the_results": {"notes": ["Whether the gap is direct is left open, since the calculated cell, of 32 atoms, is nearly 8 copies of a smaller one, whose bands it folds together."]}, "run_times": {"this_property": ["HSE06 single point with band energies (32 atoms, 12 k-points, bands at 6 k-points, spin-polarised): 1.9 min on 32 vCPUs (Intel Xeon)."]}}